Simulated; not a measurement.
{"formula": "Li3Ni2CoO6", "space_group": "C2/m", "property": "electric field gradients and quadrupole couplings", "method": {"name": "r²SCAN+U (U = 2.4 eV on Ni and 2.3 eV on Co)", "program": "our DFT code", "known_error": "In our tests on 74 crystals, none a known magnet or with a U, 83 quadrupole couplings lay typically 10% from the measured ones, but small ones can be far off, and in four salts with nearly degenerate d orbitals Fe's Mössbauer splittings were mostly 1.6 to 3 times too large."}, "notes": ["The gradients are for atoms at rest. Vzz is the tensor's principal value of largest size. A coupling is the size of eQVzz/h, for the isotope's tabulated quadrupole moment Q (Stone, IAEA, INDC(NDS)-0833, 2021). A site's number counts its element's sites in the structure's order.", "The gradient at Ni is less sure than the known error says. In our repeats of gradients over 0.3 × 10²¹ V/m² that passed our other checks, our DFT code's and VASP's sizes differed by over a quarter at 17 of 48 sites of Ni and 12 of 44 of Ir, against 4% of all others.", "The gradients are those of the magnetic state, whose order, uneven filling of the orbitals or slight distortion can give a site a gradient or an asymmetry that the structure's symmetry forbids. Where it makes a site's atoms differ, the largest is given. An NQR line leaves out the hyperfine field of that order, which would split it.", "The remaining notes are on the crystal's structure and ground state.", "In our tests on oxides, the gap in r²SCAN with a U missed measured ones by 0.5 eV on average, and was about as often too wide as too narrow.", "r²SCAN+U can choose the wrong magnetic order, or give one to a crystal that really has none."], "caution": "The crystal's structure or ground state is in some doubt; see the notes after the results.", "structure": {"cell": {"a": 12.913, "b": 2.787, "c": 5.667, "beta": 103.15}, "sites": [["Li", "2a", 0, 0, 0], ["Li", "4i", 0.3411, 0, 0.6745], ["Ni", "4i", 0.3368, 0, 0.1644], ["Co", "2c", 0, 0, 0.5], ["O", "4i", 0.1536, 0, 0.6019], ["O", "4i", 0.1693, 0, 0.066], ["O", "4i", 0.4986, 0, 0.7296]], "relaxed_in": "r²SCAN+U (U = 2.4 eV on Ni and 2.3 eV on Co)", "starting_structure": "a calculated one from the Materials Project"}, "values": {"sites": {"Li1": {"Vzz_1e21_V_per_m2": 0.051, "asymmetry": 0.13, "isotope": "7Li", "quadrupole_coupling_size_MHz": 0.049, "highest_NQR_line_MHz": 0.025}, "Li2": {"Vzz_1e21_V_per_m2": -0.028, "asymmetry": 0.36, "isotope": "7Li", "quadrupole_coupling_size_MHz": 0.027, "highest_NQR_line_MHz": 0.014}, "Ni": {"Vzz_1e21_V_per_m2": -7.74, "asymmetry": 0.13, "isotope": "61Ni", "quadrupole_coupling_size_MHz": 30.3, "highest_NQR_line_MHz": 15.2}, "Co": {"Vzz_1e21_V_per_m2": 3.97, "asymmetry": 0.26, "Vzz_axis": "towards a neighbouring O", "isotope": "59Co", "quadrupole_coupling_size_MHz": 40.4, "highest_NQR_line_MHz": 8.59}, "O1": {"Vzz_1e21_V_per_m2": -3.41, "asymmetry": 0.1, "isotope": "17O", "quadrupole_coupling_size_MHz": 2.11, "highest_NQR_line_MHz": 0.633}, "O2": {"Vzz_1e21_V_per_m2": -6.44, "asymmetry": 0.25, "isotope": "17O", "quadrupole_coupling_size_MHz": 3.99, "highest_NQR_line_MHz": 1.18}, "O3": {"Vzz_1e21_V_per_m2": -3.74, "asymmetry": 0.52, "isotope": "17O", "quadrupole_coupling_size_MHz": 2.32, "highest_NQR_line_MHz": 0.663}}}, "ground_state": {"method": "r²SCAN+U", "program": "our DFT code", "energy_above_hull_meV_per_atom": 14, "magnetic_order": "antiferromagnetic"}, "notes_on_the_results": {"notes": ["By Löwdin's projections, Co's d orbitals hold 7.27 electrons, and dxy + dx²−y² − (dxz + dyz)/2 − dz² is +0.06, with z along the axis of Vzz. These counts move charge from anions to cations, so they compare only between sites with like neighbours, and to about 0.03 electron. A positive imbalance makes Vzz more positive, but uneven p orbitals, which aren't counted, often outweigh it.", "The remaining notes are on the crystal's structure and ground state.", "The electrons with a U may settle in several states, and this is the lowest that a search found in this cell."]}, "run_times": {"this_property": ["Our DFT code, r²SCAN+U single point with electric field gradients (24 atoms, 240 k-points, spin-polarised): 69 s on 16 vCPUs (Intel Xeon).", "Our DFT code, r²SCAN+U single point (24 atoms, 240 k-points, spin-polarised): 2.0 min on 16 vCPUs (Intel Xeon).", "Together these used 51 vCPU-minutes."]}}